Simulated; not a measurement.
{"formula": "HgSb4S8", "space_group": "C2/m", "property": "relaxed structure and ground state", "method": {"name": "optB88-vdW", "program": "VASP 6.6.1", "in_general": "The crystal is relaxed with density functional theory in VASP, a plane-wave PAW code, using optB88-vdW, a nonlocal van der Waals functional, with spin. DFT starts from a learned potential's guess (PET-MAD or PET-OMat) where that lies near the starting structure, and from the starting structure too where the guess goes far. A few collinear magnetic orders are tried wherever a moment survives, and the relaxation keeps the starting symmetry unless such an order lowers it. All this is at 0 K, for perfectly ordered crystals, without zero-point energy, spin–orbit coupling or a Hubbard U. VASP gives the energies, forces and stresses, and our own optimiser moves the atoms and the cell, with the stress corrected for the finite cutoff."}, "values": {"volume_Å3_per_atom": 24.61, "density_g_per_cm3": 4.9, "formation_energy_eV_per_atom": -0.286, "band_gap_eV": 0.99, "least_direct_gap_eV": 1.32, "magnetic_order": "none"}, "structure": {"cell": {"a": 15.36, "b": 3.955, "c": 11.624, "beta": 115.04}, "sites": [["Hg", "2a", 0, 0, 0], ["Sb", "4i", 0.3347, 0, 0.1507], ["Sb", "4i", 0.3699, 0, 0.5745], ["S", "4i", 0.0264, 0, 0.8124], ["S", "4i", 0.0749, 0, 0.5545], ["S", "4i", 0.2258, 0, 0.3626], ["S", "4i", 0.3052, 0, 0.9208]], "relaxed_in": "optB88-vdW", "starting_structure": "a measured one from the Crystallography Open Database", "before_relaxation": {"space_group": "C2/c", "cell": {"a": 21.426, "b": 3.995, "c": 30.154, "beta": 104.26}, "sites": [["Hg", "4a", 0, 0, 0], ["Hg", "4e", 0, 0.4966, 0.25], ["Sb", "8f", 0.0747, 0.062, 0.8695], ["Sb", "8f", 0.0751, 0.4411, 0.1194], ["Sb", "8f", 0.2133, 0.435, 0.0423], ["Sb", "8f", 0.2137, 0.1015, 0.7917], ["S", "8f", 0.0394, 0.0128, 0.6727], ["S", "8f", 0.0387, 0.4879, 0.4226], ["S", "8f", 0.0936, 0.0013, 0.5595], ["S", "8f", 0.0937, 0.4915, 0.3101], ["S", "8f", 0.1814, 0.4673, 0.2278], ["S", "8f", 0.1817, 0.0138, 0.978], ["S", "8f", 0.2224, 0.0226, 0.6487], ["S", "8f", 0.2219, 0.4866, 0.8986]]}}, "measured": ["The calculation began from the structure of COD 9017849 (Borisov et al., Crystallography Reports 55, 224, 2010)."], "notes_on_the_results": {"notes": ["Relaxed HgSb₄S₈: space group C2/m, 13 atoms in the primitive cell, 24.61 Å³ per atom, 4.90 g/cm³", "The crystal began in space group C2/c with 52 atoms in the primitive cell, and ended within 0.03 Å of this higher symmetry.", "Neighbours: Hg has 2 S at 2.38 Å (180° apart) [4 more S at 3.37 Å]. Sb1 and Sb2 have 5 S at 2.51 to 2.82 Å. S1 has 1 Hg at 2.38 Å and 2 Sb at 2.81 Å. S2 has 1 S at 2.11 Å and 2 Sb at 2.82 Å. S3 and S4 have 3 Sb at 2.51 to 2.78 Å. The shortest Sb–Sb distance is 3.88 Å and Hg–Hg 3.95 Å.", "The strongest bonds, judged by their lengths, form layers, and the shortest contact between those is S–S at 3.38 Å.", "DFT ends in this structure both from the starting structure and from a learned potential's guess.", "Formation energy: −0.286 eV per atom, from β-Hg (space group I4/mmm; optB88-vdW puts this form 26 meV per atom lower than α-Hg), rhombohedral Sb (space group R-3m) and orthorhombic S₈ (space group Fddd).", "Magnetism: no moments survive from a start with parallel spins.", "Band gap (optB88-vdW): 0.99 eV, indirect, from a point near k = (0.99, 0.23, −0.4) to a point near k = (0.67, 0, −0.12). The least direct gap is 1.32 eV, at a point near k = (0.45, 0, −0.14). Here k is in the reciprocal axes of the conventional cell."]}, "run_times": {"this_calculation": ["The learned potential PET-MAD, first guess at the structure, which DFT may not use (52 atoms): 16 s on 4 vCPUs (Intel Xeon).", "VASP, optB88-vdW single point, 2 runs (52 atoms, 12 k-points, spin-polarised, light settings): 18 to 20 min each on 32 vCPUs.", "VASP, optB88-vdW single point (13 atoms, 24 k-points, spin-polarised, light settings): 87 s on 16 vCPUs (Intel Xeon).", "The learned potential PET-OMat, finite-difference Hessian to precondition DFT's relaxation, 6 runs: from 8 s (13 atoms) to 17 s (52 atoms) on 4 vCPUs, summing to 81 s.", "VASP, optB88-vdW relaxation, 4 runs (52 atoms): from 52 min (20 k-points, 3 steps) to 78 min (12 k-points, 8 steps) on 32 vCPUs, summing to 4.3 h.", "VASP, optB88-vdW relaxation, 2 runs (13 atoms, 3 steps): 3.6 min (24 k-points) and 8.3 min (81 k-points) on 16 vCPUs.", "VASP, optB88-vdW single point with band energies (13 atoms, 36 k-points, bands at 212 k-points): 13 min on 16 vCPUs (Intel Xeon).", "Together these used 165 vCPU-hours."]}}